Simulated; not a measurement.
{"formula": "BaCoOS", "space_group": "Cmcm", "property": "lattice thermal conductivity", "of": {"temperature_K": 600}, "method": {"name": "the phonons' Boltzmann equation with three-phonon, four-phonon and isotope scattering but none by spins, and wave-like tunnelling between branches, on forces from r²SCAN", "program": "The DFT code, phono3py 4.13 and FourPhonon 1.3, with our own scripts for the force constants", "known_error": "In our test of r²SCAN near 300 K on 7 crystals with such strongly damped phonons, it was typically a factor of 1.4 from the measured value, and mostly too low. None of those was a metal or a magnet, or held hydrogen."}, "notes": ["The crystal is taken as perfectly ordered, and any mixing of its elements on one kind of site, as in a solid solution, would usually lower the conductivity, and greatly if their masses differ widely.", "The conductivity is a mean over directions, for the perfect lattice as it is at 0 K, whether or not that survives to this temperature.", "The force constants were fitted to the forces in 68 randomly displaced supercells, with Born charges found by perturbation theory with PBEsol+U, on the crystal as relaxed in that, with a U of 3.32 eV on Co.", "The strongest bonds set the cubic forces' share, which says little of a loosely held atom.", "The carriers' medians are weighted by the heat that each mode carries, and that of the free path needn't be the product of the other two. These medians follow whichever modes still carry the heat, so more scattering can raise them.", "Branches are counted from the lowest at each wavevector.", "The phonons' mesh has 1,350 wavevectors, and a listed mode's share of the heat is that of all its equivalent wavevectors together. The modes nearest Γ also stand for the longer waves that the mesh misses, so their shares, and those of the lowest frequencies, depend on the mesh.", "Tunnelling between branches is in the conductivity, and is left out of the shares of the heat and of the medians.", "The heat capacity and the diffusivity too are the vibrations' alone.", "Wavevectors q are in the reciprocal axes of the conventional cell. After ≡ comes the shortest equivalent one.", "The remaining notes are on the crystal's structure and ground state.", "r²SCAN can choose the wrong magnetic order, or give one to a crystal that really has none.", "r²SCAN puts the magnetic metals Cr, Fe and Co too low in energy beside many of their compounds, so this crystal's energy above the hull may be too high."], "caution": "Some of these results are doubtful; see the notes after them.", "values": {"conductivity_W_per_m_K": 1.8, "conductivity_by_axis_W_per_m_K": {"a": 1.8, "b": 1.4, "c": 2.1}, "isotopically_pure_conductivity_W_per_m_K": 1.8, "conductivity_in_100_nm_grains_W_per_m_K": 1.4, "conductivity_by_axis_within_one_100_nm_grain_W_per_m_K": {"a": 1.4, "b": 1.1, "c": 1.8}, "frequency_below_which_heat_is_carried_in_100_nm_grains_cm-1": {"50%": 59, "90%": 221}, "percent_of_heat_by_the_lowest_three_branches_in_100_nm_grains": 70, "lattice_thermal_diffusivity_mm2_per_s": 0.84, "isochoric_heat_capacity_MJ_per_m3_K": 2.1, "heat_carriers": {"median_free_path_nm": 11, "median_speed_km_per_s": 2.3, "median_lifetime_ps": 4.4, "percent_of_heat_capacity_that_carries_half_the_heat": 1.1}, "frequency_below_which_heat_is_carried_cm-1": {"50%": 49, "90%": 193}, "percent_of_heat_by_frequency_cm-1": {"0 to 50": 51, "50 to 100": 31, "100 to 150": 6, "150 to 200": 2, "200 to 250": 3, "250 to 300": 2, "over 300": 4}, "percent_of_heat_by_branch": {"1": 28, "2": 25, "3": 23, "4": 2, "5": 3, "6": 1, "7 to 24": 17}, "modes_that_carry_the_most_heat": [{"branch": 1, "at": "q = (1/15, 1/5, 0)", "equivalent_wavevectors": 4, "frequency_cm-1": 17, "speed_km_per_s": 2.2, "lifetime_ps": 85, "percent_of_heat": 3.2}, {"branch": 3, "at": "q = (0, 1/5, 0)", "equivalent_wavevectors": 2, "frequency_cm-1": 23, "speed_km_per_s": 4.3, "lifetime_ps": 39, "percent_of_heat": 3.0}, {"branch": 3, "at": "q = (0, 1/5, 1/9)", "equivalent_wavevectors": 4, "frequency_cm-1": 37, "speed_km_per_s": 4.6, "lifetime_ps": 13, "percent_of_heat": 2.3}, {"branch": 3, "at": "q = (1/15, 0, 0)", "equivalent_wavevectors": 2, "frequency_cm-1": 27, "speed_km_per_s": 4.8, "lifetime_ps": 22, "percent_of_heat": 2.3}, {"branch": 3, "at": "q = (0, 0, 1/9)", "equivalent_wavevectors": 2, "frequency_cm-1": 32, "speed_km_per_s": 5.0, "lifetime_ps": 16, "percent_of_heat": 2.1}, {"branch": 1, "at": "q = (1/15, 1/5, 1/9)", "equivalent_wavevectors": 8, "frequency_cm-1": 22, "speed_km_per_s": 2.2, "lifetime_ps": 27, "percent_of_heat": 2.0}, {"branch": 2, "at": "q = (0, 0, 1/9)", "equivalent_wavevectors": 2, "frequency_cm-1": 15, "speed_km_per_s": 2.4, "lifetime_ps": 63, "percent_of_heat": 1.8}, {"branch": 1, "at": "q = (0, 1/5, 0)", "equivalent_wavevectors": 2, "frequency_cm-1": 12, "speed_km_per_s": 2.2, "lifetime_ps": 83, "percent_of_heat": 1.7}], "heat_capacity_weighted_anharmonic_linewidth_percent_of_frequency": 6.6, "cubic_forces_at_classical_thermal_displacements_percent_of_harmonic": 29, "four_phonon_percent_of_heat_carrying_phonons_scattering": 14, "tunnelling_percent_of_conductivity": 11}, "structure": {"cell": {"a": 3.961, "b": 12.708, "c": 6.089}, "sites": [["Ba", "4c", 0, 0.386, 0.25], ["Co", "4c", 0, 0.0939, 0.25], ["O", "4a", 0, 0, 0], ["S", "4c", 0, 0.6874, 0.25]], "relaxed_in": "r²SCAN", "starting_structure": "a calculated one from the Materials Project"}, "ground_state": {"method": "r²SCAN", "program": "dft", "energy_above_hull_meV_per_atom": 15, "magnetic_order": "antiferromagnetic"}, "notes_on_the_results": {"notes": ["The forces are those of the antiferromagnetic state that was calculated, at 0 K. Its spins then have less symmetry than the crystal, so the fit averages the force constants over their domains, and misses the harmonic forces by 0.3%. Heat that the spins carry is left out, and so is their scattering of phonons. That scattering would lower the lattice's part, above all where the spins are disordered. In our test at 300 K, MnF₂, MnO and MnTe, and NiO and Fe₂O₃ with a U, came out at 0.7 to 1.4 times their measured conductivities, but Cr₂O₃ at 3.4 times.", "The conductivity would be 16% higher without four-phonon scattering, and unchanged in the relaxation-time approximation.", "Our own correction for the longest sound waves, which phono3py's mesh samples poorly, gives 10% of the conductivity.", "The grains' walls are taken to scatter every phonon. The conductivity in grains includes 0.20 W/(m K) of tunnelling, which was calculated again with the walls' scattering added to the modes' widths. The values by axis within one grain include tunnelling.", "Tunnelling isn't calculated again for the mean values without four-phonon scattering and with one isotope of each element, but is held at 0.20 W/(m K).", "By the fitted force constants, the lowest optical mode at Γ is 72 cm⁻¹, moving the atoms mostly along a, with 96% of its kinetic energy on Ba; and the lowest mode of the waves that double the cell, at the zone-boundary point q = (1, 0, 0) ≡ (0, 1, 0), is 46 cm⁻¹, moving the atoms mostly along c, with 51% of its kinetic energy on Ba, 32% on Co and 11% on O. A mode can be low because its atoms are heavy, so these shares needn't show which atom is held most loosely.", "At 600 K its phonons are strongly damped. Heat then also shifts their frequencies, which is left out, and can change the value by a third or more.", "A separate calculation of its harmonic spectrum, by frozen waves, found no imaginary mode at its own wavevectors.", "The remaining notes are on the crystal's structure and ground state.", "Without a U, the gap in r²SCAN of a compound with moments on an open d shell can be several times too narrow."]}, "run_times": {"this_property": ["Drawing of randomly displaced supercells: 2 s on 4 vCPUs (AMD EPYC).", "r²SCAN single point, 72 runs (spin-polarised): from 18 s (48 atoms, 6 k-points) to 1.8 min (80 atoms, 12 k-points) on 16 vCPUs (AMD EPYC), summing to 57 min.", "PBEsol+U single point, 4 runs (16 atoms, spin-polarised): from 9 s (3×3×3 k-mesh, light settings) to 13 s (36 k-points) on 4 vCPUs (AMD EPYC), summing to 43 s.", "PBEsol+U single point (16 atoms, 120 k-points, spin-polarised): 14 s on 16 vCPUs (AMD EPYC).", "PBEsol+U search for the lowest filling of the orbitals, 2 runs (16 atoms, 12 k-points, spin-polarised, light settings): 6 to 24 s each on 4 vCPUs (AMD EPYC).", "PBEsol+U relaxation (16 atoms, 36 k-points, spin-polarised, 6 steps): 12 s on 16 vCPUs (AMD EPYC).", "PBEsol+U single point with band energies, 3 runs (16 atoms, 120 k-points, spin-polarised): from 14 s (bands at 15 k-points) to 24 s (bands at 97 k-points) on 16 vCPUs (AMD EPYC), summing to 60 s.", "PBEsol+U DFPT permittivity and Born charges with their ground state (16 atoms, 60 k-points, 144-point k-mesh for the field's response in a reduced basis, spin-polarised): 3.5 min on 16 vCPUs (AMD EPYC).", "phono3py and FourPhonon, phonon Boltzmann transport with three-phonon scattering and randomly sampled four-phonon processes, after a fit of force constants to given forces (8 atoms, 1,350 three-phonon q-points): 3.6 min on 16 vCPUs (Intel Xeon).", "Together these used 18 vCPU-hours."]}}